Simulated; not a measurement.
{"material": "amorphous Hf₆₈Al₃₂ oxynitride with 15% N", "family": "amorphous high-κ oxides", "design": {"base": "Hf", "second": "Al", "second_percent": 32, "third": null, "third_percent": 0, "fourth": null, "fourth_percent": 0, "nitrogen": 15}, "nominal_atomic_percent": {"Al": 11.8, "Hf": 25.08, "N": 9.47, "O": 53.65}, "method": "One cell of this glass, which learned potentials quenched from the melt and DFT then relaxed. One cell's values scatter about the glass's. Springs kept the hot anions from pairing. So fast a quench leaves more disorder than a real glass has, and the composition may really crystallise or unmix. VASP then calculated the cells in r²SCAN+rVV10 at one k-point, without spin. A cell counts as relaxed if no force is over 0.15 eV/Å. A learned potential proposes how the ions follow a strain or a field, and directions in which it slides are pinned. That can leave one cell's modulus a fifth too high. The moduli are Voigt's averages, an upper bound. Neighbours are counted within 1.32 times the cation's usual distance to its three nearest anions, and their means are over the cations. The mean bond length averages each kind of bond's median. The formation energy is from the elements' crystals and molecules, whose runs had their own cutoff and k-meshes, with no correction. The electrons' responses are plain r²SCAN's. The spectrum is of independent electrons on a finer mesh, with the empty bands raised by HSE06's shift. Tauc's line is fitted where α is 30,000 to 200,000 per cm, and no gap is given where it ends well below the cells' lowest transitions. The index is at 633 nm, from ε∞ in a finite field, with that spectrum's dispersion.", "check_against_measurements": {"summary": "Against measurements on dense films and bulk glasses of oxides and oxynitrides, this method's mean error, and its root-mean-square error in a change, were: density 1% low and 5% (45 cases); Young's modulus 18% low and 21% (29 cases); index 1% high and 3% (34 cases); dielectric constant κ 3% low and 37% (76 cases); Tauc gap 13% low and 23% (31 cases, and 1 with no value). Over amorphous materials of all sorts, they were 1% high and 2% for 50 bond lengths, and 1% high and 13% for 53 coordination numbers. No formation energy or thermal conductivity was compared.", "properties": {"density": {"bar": "met", "least_change_taken_as_resolved": "12%"}, "Young's modulus": {"bar": "missed, with an error in a change of 21% (23% among films), against a bar of 11% and 64% for predicting no change", "least_change_taken_as_resolved": "26%"}, "refractive index": {"bar": "missed, with an error in a change of 4.1% among films, against a bar of 3.5% and 19% for predicting no change", "least_change_taken_as_resolved": "7%"}, "dielectric constant κ": {"bar": "missed, with an error in a change of 37% (45% among films), against a bar of 15% and 90% for predicting no change", "least_change_taken_as_resolved": "57%"}, "Tauc gap": {"bar": "missed, with an error in a change of 23%, against a bar of 9% and 39% for predicting no change", "least_change_taken_as_resolved": "26%"}, "mean bond length": {"bar": "missed, with an error in a change of 2.7% among films, against a bar of 2% and 22% for predicting no change", "least_change_taken_as_resolved": "4%"}, "mean coordination number": {"bar": "missed, with an error in a change of 13% (15% among films), against a bar of 10% and 69% for predicting no change", "least_change_taken_as_resolved": "17%"}}}, "atoms_in_the_cell": {"Al": 12, "Hf": 26, "N": 10, "O": 55}, "density_g_per_cm3": 8.101, "youngs_modulus_gpa": 163.817, "mean_coordination": 5.816, "mean_bond_length_angstrom": 2.05, "formation_energy_ev_per_atom": -3.249, "static_dielectric_constant": 16.198, "refractive_index": 2.1, "tauc_gap_ev": 4.257, "bulk_modulus_gpa": 142.894, "shear_modulus_gpa": 62.577, "electronic_dielectric_constant": 4.256, "hse06_gap_between_levels_at_gamma_ev": 4.3, "failures": [], "structure_from_the_learned_potential": {"cubic_cell_side_angstrom": 10.72, "positions_angstrom": {"Al": [[10.668, 0.077, 5.04], [8.115, 4.742, 6.91], [8.954, 6.419, 4.111], [5.45, 3.389, 5.906], [6.471, 2.213, 7.855], [0.074, 3.994, 8.719], [8.727, 9.121, 3.267], [4.743, 2.354, 0.135], [1.04, 9.943, 2.4], [8.092, 3.326, 4.196], [9.166, 10.35, 0.411], [2.77, 7.934, 3.215]], "Hf": [[4.669, 6.793, 1.352], [0.666, 6.88, 0.819], [6.916, 0.825, 1.686], [0.822, 7.748, 5.986], [2.298, 6.471, 8.514], [10.593, 4.267, 2.612], [2.514, 4.308, 0.16], [4.656, 7.992, 7.047], [5.512, 4.833, 9.091], [9.002, 0.24, 8.0], [8.054, 6.064, 1.402], [0.094, 2.89, 5.51], [1.238, 9.541, 8.621], [9.901, 6.926, 8.737], [6.232, 10.416, 5.348], [5.609, 3.641, 2.597], [2.988, 5.216, 4.843], [8.199, 8.193, 6.308], [1.073, 1.345, 0.072], [8.35, 3.138, 10.395], [2.433, 2.416, 3.284], [4.21, 0.166, 9.381], [3.026, 2.773, 7.881], [6.726, 8.402, 9.479], [4.086, 10.638, 2.346], [2.776, 0.156, 5.548]], "N": [[5.171, 9.327, 8.616], [1.225, 4.157, 4.326], [6.456, 4.054, 7.403], [5.184, 0.309, 0.5], [2.694, 2.358, 10.129], [5.004, 2.184, 8.931], [1.241, 1.365, 4.731], [0.642, 6.264, 7.33], [0.882, 7.846, 9.628], [3.665, 3.54, 6.117]], "O": [[8.013, 1.88, 8.607], [10.136, 6.338, 2.475], [9.74, 2.685, 3.699], [6.496, 2.68, 0.726], [0.967, 3.191, 7.438], [2.128, 0.604, 1.936], [1.883, 7.048, 4.535], [5.361, 6.741, 8.624], [8.027, 7.499, 3.019], [3.837, 1.125, 4.136], [5.924, 10.539, 3.298], [4.233, 2.153, 1.91], [10.397, 2.778, 9.932], [2.513, 9.624, 3.765], [9.379, 6.914, 0.032], [8.169, 9.879, 1.786], [4.084, 8.624, 1.953], [3.838, 6.487, 3.207], [8.532, 4.87, 3.392], [10.701, 0.336, 9.116], [9.825, 7.766, 4.952], [8.072, 9.713, 4.77], [6.26, 8.137, 5.851], [6.093, 1.612, 6.192], [2.917, 0.711, 7.546], [3.556, 6.327, 6.574], [9.742, 0.935, 6.258], [8.242, 6.151, 5.826], [8.613, 1.306, 0.569], [1.514, 5.276, 1.652], [2.368, 10.346, 10.034], [9.25, 4.804, 8.356], [7.464, 10.041, 7.135], [6.168, 5.475, 2.055], [1.433, 8.24, 2.005], [0.085, 10.32, 0.917], [4.546, 4.268, 0.385], [7.934, 7.361, 8.22], [8.311, 9.734, 9.726], [0.94, 5.192, 9.752], [3.124, 6.498, 0.029], [6.454, 7.454, 0.496], [9.171, 4.3, 1.047], [4.406, 9.702, 5.816], [1.153, 2.87, 1.613], [1.042, 9.806, 6.102], [7.176, 4.881, 10.195], [10.357, 9.944, 3.525], [8.818, 3.517, 5.861], [9.985, 8.746, 7.545], [7.134, 2.229, 3.112], [6.312, 3.967, 4.525], [3.328, 4.667, 8.819], [3.779, 3.982, 3.417], [2.583, 8.368, 7.581]]}}, "structure_relaxed_by_dft": {"cubic_cell_side_angstrom": 10.705, "positions_angstrom": {"Al": [[10.641, 0.087, 5.033], [8.101, 4.734, 6.907], [8.952, 6.41, 4.096], [5.435, 3.38, 5.886], [6.461, 2.223, 7.84], [0.064, 3.992, 8.721], [8.733, 9.102, 3.266], [4.733, 2.35, 0.145], [1.047, 9.927, 2.397], [8.082, 3.313, 4.197], [9.159, 10.326, 0.401], [2.774, 7.921, 3.204]], "Hf": [[4.672, 6.771, 1.351], [0.682, 6.878, 0.799], [6.921, 0.814, 1.689], [0.827, 7.75, 5.982], [2.298, 6.458, 8.495], [10.57, 4.263, 2.604], [2.494, 4.291, 0.182], [4.642, 7.982, 7.015], [5.48, 4.817, 9.071], [8.981, 0.245, 7.995], [8.04, 6.071, 1.403], [0.09, 2.895, 5.513], [1.258, 9.549, 8.593], [9.884, 6.923, 8.724], [6.232, 10.397, 5.341], [5.601, 3.627, 2.587], [2.978, 5.214, 4.823], [8.187, 8.182, 6.287], [1.07, 1.332, 0.077], [8.335, 3.142, 10.374], [2.431, 2.413, 3.282], [4.207, 0.172, 9.375], [3.005, 2.768, 7.869], [6.707, 8.391, 9.459], [4.084, 10.618, 2.348], [2.77, 0.166, 5.546]], "N": [[5.15, 9.318, 8.584], [1.217, 4.154, 4.318], [6.436, 4.059, 7.38], [5.185, 0.301, 0.5], [2.706, 2.337, 10.126], [5.008, 2.209, 8.929], [1.238, 1.374, 4.723], [0.645, 6.239, 7.308], [0.896, 7.835, 9.59], [3.646, 3.512, 6.105]], "O": [[8.004, 1.893, 8.588], [10.111, 6.333, 2.47], [9.733, 2.68, 3.696], [6.49, 2.675, 0.741], [0.963, 3.187, 7.445], [2.121, 0.603, 1.94], [1.876, 7.039, 4.519], [5.327, 6.742, 8.615], [8.003, 7.49, 3.019], [3.826, 1.128, 4.13], [5.918, 10.525, 3.295], [4.231, 2.136, 1.913], [10.383, 2.778, 9.93], [2.526, 9.609, 3.768], [9.376, 6.915, 0.032], [8.173, 9.861, 1.787], [4.082, 8.606, 1.945], [3.845, 6.48, 3.21], [8.525, 4.857, 3.398], [10.687, 0.342, 9.102], [9.81, 7.767, 4.927], [8.08, 9.716, 4.762], [6.248, 8.131, 5.819], [6.081, 1.607, 6.187], [2.89, 0.696, 7.558], [3.558, 6.304, 6.555], [9.723, 0.938, 6.255], [8.258, 6.138, 5.823], [8.598, 1.293, 0.542], [1.505, 5.276, 1.669], [2.37, 10.322, 10.032], [9.225, 4.791, 8.358], [7.452, 10.024, 7.124], [6.166, 5.466, 2.06], [1.443, 8.23, 2.001], [0.092, 10.287, 0.91], [4.534, 4.262, 0.4], [7.911, 7.36, 8.202], [8.307, 9.71, 9.7], [0.932, 5.184, 9.749], [3.097, 6.477, 0.047], [6.448, 7.451, 0.498], [9.144, 4.303, 1.045], [4.401, 9.703, 5.815], [1.159, 2.877, 1.606], [1.036, 9.809, 6.096], [7.144, 4.868, 10.16], [10.356, 9.936, 3.517], [8.799, 3.501, 5.865], [9.979, 8.72, 7.523], [7.14, 2.214, 3.116], [6.303, 3.955, 4.51], [3.31, 4.646, 8.819], [3.775, 3.98, 3.411], [2.558, 8.342, 7.52]]}}, "run_times": ["melt and quench on the learned potential PET-MAD-S 1.6 (with VASP's single points, to correct its pressure), 6 runs (98 to 103 atoms): 7,847 to 13,121 s each on 4 vCPUs (AMD EPYC).", "r²SCAN+rVV10 relaxation in VASP, 6 runs (98 to 103 atoms): 243 to 602 s each on 16 vCPUs (AMD EPYC, Intel Xeon).", "r²SCAN response to a field in VASP, 4 runs (98 to 103 atoms): 795 to 2,200 s each on 16 vCPUs (AMD EPYC, Intel Xeon).", "r²SCAN+rVV10 force constants in VASP, 4 runs (98 to 103 atoms): 491 to 760 s each on 16 vCPUs (AMD EPYC, Intel Xeon).", "r²SCAN+rVV10 elastic constants in VASP, 6 runs (98 to 103 atoms): 1,029 to 1,811 s each on 16 vCPUs (AMD EPYC).", "HSE06 levels in VASP, 4 runs (98 to 103 atoms): 199 to 276 s each on 16 vCPUs (AMD EPYC).", "r²SCAN optical spectrum in VASP, 4 runs (98 to 103 atoms): 544 to 1,051 s each on 16 vCPUs (AMD EPYC, Intel Xeon)."]}